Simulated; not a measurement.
{"formula": "Ba6Te3SeS2", "space_group": "C2/m", "property": "point defect", "of": {"defect": "F on Se's site"}, "method": {"name": "r²SCAN+rVV10 supercell at one k-point, searched from several starting structures in PBEsol, corrected for its size, and set against HSE06's band edges", "program": "VASP 6.6.1, with our DFT code for the band edges and the permittivity, and pydefect 0.10.1 for the correction"}, "notes": ["Charges from +1 to −1 were calculated, in a supercell of 48 atoms whose images lie 12.6 Å apart. There, at one mean-value k-point, away from Γ, VASP relaxed ten defect structures with PBEsol, and then, with r²SCAN+rVV10, the best at each charge that the defect held. A relaxation stops, often at its first step in the second functional, once it is predicted to gain under 4 meV more in the first or 8 meV in the second, and that gain is counted. One that runs out of steps may have up to 50 meV left. The size correction (after Kumagai and Oba) uses a static permittivity of 12.1 to 12.3 by axis.", "Only the nearest neighbours are listed, so longer bonds may be left out.", "The remaining notes are on the crystal's structure and ground state.", "The gap in r²SCAN+rVV10 is typically 20 to 30% too narrow, by our tests.", "With spin–orbit coupling a gap in r²SCAN+rVV10 is usually too narrow, so it needn't be nearer the real one than the gap without."], "caution": "Some of these results are doubtful; see the notes after them.", "values": {"host_band_gap_eV": 2.35, "stable_charges": [1, 0], "transition_levels": [{"charges": "+1/0", "above_valence_band_eV": 2.31, "below_conduction_band_eV": 0.04, "kind": "shallow donor"}], "formation_energy_with_fermi_level_at_valence_band_top_eV": {"+1": -1.3, "0": 1.01}, "formation_energy_with_fermi_level_in_mid_gap_eV": -0.13, "growth_for_these_energies": {"favours_the_defect": "most", "chemical_potentials_from_elements_at_0_K_eV": {"F": -6.38, "Se": -4.79}, "in_equilibrium_with": ["the phases into which the crystal would decompose, in its place", "elemental Ba", "solid BaSe from the Materials Project", "solid BaTe from the Materials Project", "solid Ba₂TeF₂ from Alexandria"]}}, "structure": {"cell": {"a": 8.233, "b": 14.259, "c": 8.277, "beta": 109.37}, "sites": [["Ba", "4i", 0.2376, 0, 0.729], ["Ba", "8j", 0.246, 0.3306, 0.73], ["Te", "2a", 0, 0, 0], ["Te", "4g", 0, 0.3351, 0], ["Se", "2d", 0, 0.5, 0.5], ["S", "4h", 0, 0.167, 0.5]], "relaxed_in": "r²SCAN+rVV10", "starting_structure": "a calculated one from the Alexandria database"}, "ground_state": {"method": "r²SCAN+rVV10", "program": "our DFT code", "energy_above_hull_meV_per_atom": 26, "magnetic_order": "none"}, "notes_on_the_results": {"notes": ["Aligned by the mean electrostatic potential, HSE06's valence-band top lies 0.28 eV below r²SCAN+rVV10's, and its conduction-band bottom 0.24 eV above r²SCAN+rVV10's, whose gap is 1.83 eV with the supercell's settings. These values leave out spin–orbit coupling, which narrows the ground state's gap by 0.23 eV. Unless it is said below, a deep level stays put while those edges move, so its depth changes by that edge's shift.", "The level (+1/0) is shallow: no deeper state of its electron was found by a search that began in PBEsol, and a hydrogen-like model with a calculated band mass of 0.39 free-electron masses binds it by roughly 0.036 eV.", "At a charge of +1, it has 3 Ba at 2.68 to 2.76 Å, where Se had 6 Ba at 3.32 Å (of which 3 Ba are now 4.12 to 4.25 Å away), and lies 1.0 Å off the site.", "These energies put the crystal 26 meV per atom above its competing phases of other formulas, which is within the functional's error, so it is taken as level with them, which narrows the chemical potentials' range or fixes them.", "At a charge of −1 the extra electrons spread widely from each of the search's usual starting structures that settled in PBEsol, whose conduction band lies too low. So three distorted starting structures were relaxed again at a k-point where that band lies 0.33 eV higher. None gave a settled structure with those electrons localised in the gap. A DX centre isn't ruled out.", "F₂ is taken as no richer than at 1000 K and 1 bar, and all else is at 0 K. With the Fermi level less than 1.30 eV above the valence-band top its energy is below zero, so it would form until it had pushed the Fermi level back."], "on_the_method": {"known_error": "Twenty donors' levels were 0.15 eV from measured ones on average, but the seven deeper than 0.1 eV were 0.4 off and the worst 1.4; formation energies were 0.5 eV off for Schottky and Frenkel pairs, nearly all in halides, and a like calculation of neutral oxygen vacancies was 0.8 eV off."}}, "run_times": {"this_property": ["Our DFT code, r²SCAN single point, 2 runs (12 atoms): 15 s (3×3×3 k-mesh) and 36 s (100 k-points) on 4 vCPUs (AMD EPYC).", "Our DFT code, r²SCAN single point with band energies, 3 runs (12 atoms, 3×3×3 k-mesh): from 11 s (bands at 47 k-points) to 21 s (bands at 75 k-points) on 16 vCPUs (AMD EPYC), summing to 43 s.", "Our DFT code, HSE06 single point with band energies (12 atoms, 3×3×3 k-mesh, bands at 3 k-points): 3.8 min on 16 vCPUs (Intel Xeon).", "Our DFT code, r²SCAN single point with band energies (12 atoms, 36 k-points, bands at 4 k-points): 29 s on 4 vCPUs (Intel Xeon).", "Our DFT code, r²SCAN DFPT Γ-point phonons, permittivity and Born charges with their ground state (12 atoms, 32 k-points, further k-points of its own for the field's response): 98 s on 16 vCPUs (Intel Xeon).", "pydefect, finite-size charge corrections, 8 runs: 2 to 3 s each on 4 vCPUs, summing to 19 s.", "Its runs, timed or not, include those on the perfect crystal, and any on an element, but not those behind its hull of competing phases."]}}